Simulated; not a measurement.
{"formula": "Fe2PtCl8", "space_group": "C2/m", "property": "refractive index and optical absorption", "method": {"name": "r²SCAN+U+rVV10 by independent particles, moved to HSE06's gap, without excitons, local fields, phonons or spin–orbit coupling", "program": "dft", "known_error": "We have no test on magnets, and in our tests on 54 other crystals with direct gaps over 1.2 eV, it missed the refractive index measured below the gap by 3% on average."}, "notes": ["In a magnet one shift for all transitions is crude, and those within an ion's own shell, which colour many such crystals, are missing. If p, d or f levels of Pt form a band edge, spin–orbit coupling mixes them, which can brighten a weak or forbidden transition, though not one that parity forbids, and can shrink the spread between polarisations.", "The onsets share the error of HSE06's gap. In our tests on 44 magnetic insulators of 3d metals, HSE06 missed the measured gap, mostly an edge of absorption, by 0.7 eV on average, and was usually too wide.", "The remaining notes are on the crystal's structure and ground state.", "In our tests on five chlorides and bromides, the gap in r²SCAN with a U was up to 1.5 eV too narrow.", "With spin–orbit coupling a gap in r²SCAN+U+rVV10 is usually too narrow, so it needn't be nearer the real one than the gap without.", "r²SCAN+U+rVV10 can choose the wrong magnetic order, or give one to a crystal that really has none."], "caution": "Some of these results are doubtful; see the notes after them.", "structure": {"cell": {"a": 12.664, "b": 6.719, "c": 6.808, "beta": 92.22}, "sites": [["Fe", "4i", 0.1745, 0, 0.3149], ["Pt", "2a", 0, 0, 0], ["Cl", "4i", 0.2122, 0, 0.6273], ["Cl", "4i", 0.3059, 0, 0.1261], ["Cl", "8j", 0.0484, 0.2382, 0.231]], "relaxed_in": "r²SCAN+U+rVV10 (U = 2.5 eV on Fe)", "starting_structure": "a calculated one from the Alexandria database"}, "values": {"refractive_index_at_long_wavelengths": 1.94, "electronic_permittivity": 3.77, "refractive_index_at_589_nm": 2.04, "refractive_index_at_589_nm_by_polarisation": {"along b": 1.9, "at 27° from a": 1.99, "at 29° from c": 2.22}, "birefringence_at_long_wavelengths": 0.237, "birefringence_at_589_nm": 0.316, "abbe_number": 10, "onset_of_direct_absorption_at_1_per_μm_eV": 2.98, "onset_above_band_gap_eV": 0.04, "onset_of_direct_absorption_at_10_per_μm_eV": 3.16, "direct_absorption_at_589_nm_per_μm": 0, "efficiency_of_an_ideal_solar_cell_0.5_μm_thick_by_direct_absorption_percent": 4.8}, "ground_state": {"method": "r²SCAN+U+rVV10", "program": "dft", "energy_above_hull_meV_per_atom": 134, "magnetic_order": "antiferromagnetic"}, "notes_on_the_results": {"notes": ["Every transition is moved up by 1.02 eV, which makes the least direct gap 2.95 eV, as in HSE06. That is also its band gap, to within 0.02 eV.", "The transition across r²SCAN+U+rVV10's least direct gap is forbidden or nearly so: its Kane energy 2|p|²/m is under 0.01 eV. No transition at that point up to 3.0 eV higher has a mean Kane energy of 1 eV.", "Some polarisation reaches 1 per μm at 2.96 eV, and at 3.09 eV all of them do, a spread of 0.13 eV. The first polarisation lies at 41° from c and the last at 43° from c, 84° apart.", "Up to 10 eV, the mean ε₂, smoothed by 0.1 eV, has peaks of 3.1 at 4.5 eV, 2.7 at 6.5 eV and 2.6 at 8.1 eV.", "Sunlight (AM1.5G) offers 2.2 mA/cm² above the band gap of 2.94 eV, of which a film 500 nm thick on a mirror, with no reflection at its front, absorbs 2.0. With only the radiative loss of a perfect absorber with that gap, a film's efficiency would be 4.8%.", "Spin–orbit coupling, which is left out, narrows the band gap by an estimated 0.24 eV, and may move the onsets by as much. The Abbe number would be lower, with the edge so near to blue light."]}, "run_times": {"this_property": ["HSE06 single point with band energies (22 atoms, 18 k-points, bands at 6 k-points, spin-polarised): 1.8 min on 32 vCPUs (Intel Xeon).", "r²SCAN+U+rVV10 single point with independent-particle optics (22 atoms, 72 k-points, 36-point k-mesh for the optics, 240 bands, k·p interpolation between the k-points, spin-polarised): 3.0 min on 16 vCPUs (Intel Xeon).", "r²SCAN+U+rVV10 single point with independent-particle optics (22 atoms, 72 k-points, 1 k-point for the optics, 69 empty bands, spin-polarised): 93 s on 16 vCPUs (Intel Xeon).", "Together these used 2.2 vCPU-hours."]}}